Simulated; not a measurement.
{"formula": "CsRbZnI4", "space_group": "P2_1/m", "property": "orbital make-up of the electronic states", "method": {"name": "r²SCAN+rVV10, with Löwdin's projections of the states", "program": "our DFT code", "known_error": "In our tests on 61 crystals, our DFT code and VASP agreed within 0.05 eV on a centre and 1 point on a share nine times in ten, but another choice of orbitals often changes a share by 10 to 60% of itself, and typically moves a centre by 0.1 eV, or by 0.3 for an early metal's d and 0.7 for a metal's p."}, "notes": ["Our DFT code projects the states on free atoms' orbitals, made orthogonal by Löwdin's method, and our own script averages over energy, so counts and shares are approximate.", "A shell's centre is the mean energy of the middle 80% of its filled states, over all its element's atoms, and its marks are the means around their 10% and 90% points. Its count includes its share of the bonds, so a formally empty shell has one too.", "In our tests against measurement (in arXiv:1505.05245 and arXiv:2007.11150), r²SCAN put the d states of Zn and Cd 1.6 to 3.2 eV too high.", "Energies are from the valence-band top, and states are counted down to −17 eV. A shell may have gaps between its marks, so its centre is a mean and needn't be a level. Weight in a distant band can pull a mark far out, and the centre too.", "The shares of the highest filled and the lowest empty state are means over any states that are degenerate with them. Those within 0.3 eV can differ, since a flatter band nearby can outweigh that state.", "The empty d shell of Cs isn't projected on, so the other atoms' shares take in part of that weight.", "These states are calculated without spin–orbit coupling, which would split Cs 5p, I 5p and Rb 4p.", "The remaining notes are on the crystal's structure and ground state.", "The gap of a halide in r²SCAN+rVV10 is typically 25 to 35% too narrow, by our tests.", "With spin–orbit coupling a gap in r²SCAN+rVV10 is usually too narrow, so it needn't be nearer the real one than the gap without."], "caution": "Some of these results are doubtful; see the notes after them.", "values": {"filled_shells": {"Cs 5p": {"electrons_per_atom": 6.0, "centre_eV": -7.46, "lower_mark_eV": -7.5, "upper_mark_eV": -7.4}, "Rb 4p": {"electrons_per_atom": 6.0, "centre_eV": -9.96, "lower_mark_eV": -10.0, "upper_mark_eV": -9.9}, "Zn 3d": {"electrons_per_atom": 10.0, "centre_eV": -6.02, "lower_mark_eV": -6.1, "upper_mark_eV": -6.0}, "I 5p": {"electrons_per_atom": 5.6, "centre_eV": -1.19, "lower_mark_eV": -2.7, "upper_mark_eV": -0.4}}, "shares_within_0.3_eV_of_the_valence_band_top_percent": {"I 5p": 97, "Zn 3d": 1, "the rest": 2}, "shares_within_0.3_eV_of_the_conduction_band_bottom_percent": {"I 5p": 25, "the rest": 75}, "shares_of_the_highest_filled_state_percent": {"I 5p": 97, "Zn 3d": 2, "the rest": 1}, "shares_of_the_lowest_empty_state_percent": {"I 5p": 20, "the rest": 80}}, "structure": {"cell": {"a": 7.397, "b": 8.115, "c": 10.851, "beta": 111.23}, "sites": [["Cs", "2e", 0.1855, 0.25, 0.407], ["Rb", "2e", 0.3068, 0.25, 0.9656], ["Zn", "2e", 0.677, 0.25, 0.7834], ["I", "2e", 0.8611, 0.25, 0.0413], ["I", "2e", 0.9048, 0.25, 0.6497], ["I", "4f", 0.4549, 0.5092, 0.7246]], "relaxed_in": "r²SCAN+rVV10", "starting_structure": "a calculated one from the Alexandria database"}, "ground_state": {"method": "r²SCAN+rVV10", "program": "our DFT code", "energy_above_hull_meV_per_atom": 0, "magnetic_order": "none"}, "notes_on_the_results": {"notes": ["The highest energy at which Cs 5p holds most of the states is −7.41 eV, and the next band begins 1.30 eV above that. The highest energy at which Rb 4p holds most of the states is −9.86 eV, and the next band begins 2.30 eV above that.", "The rest of the states lies in shells that aren't named, such as most elements' outer s, or in no orbital, as between the atoms. At the conduction-band bottom it is so large that the named shells are a poor description. Most metals' empty p shells aren't projected on, so their neighbours' counts and shares take in part of that weight."]}, "run_times": {"this_property": ["Our DFT code, r²SCAN+rVV10 single point with density of states (14 atoms, 36 k-points, 336-point k-mesh for the density of states): 92 s on 16 vCPUs (Intel Xeon)."]}}